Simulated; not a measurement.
{"formula": "Gd3Ga5O12", "space_group": "Ia-3d", "property": "sound speeds, the Debye temperature, and rough estimates of the thermal conductivity", "method": {"name": "Christoffel's equation for sound, starting from the crystal as relaxed in r²SCAN+rVV10", "program": "dft", "run_in": "r²SCAN+rVV10", "by_quantity": ["Debye temperature, longitudinal speed of sound, transverse speed of sound: r²SCAN+rVV10, from the elastic constants"], "in_general": "The elastic constants, from strained cells in the ground state's own method, give the speeds and the Debye temperature. Cahill's model gives the conductivity of a glass, and Slack's formula a rough one for the crystal, with no scattering calculated and the anharmonicity guessed from Poisson's ratio. In our test on 51 measured crystals, with r²SCAN's elastic constants, Slack's was typically off by a factor of 2.6, either way. The ground state's own program gives the stresses. Our own scripts fit the elastic constants to them, and apply the published formulas."}, "structure": {"cell": {"a": 12.339}, "sites": [["Gd", "24c", 0.125, 0, 0.25], ["Ga", "16a", 0, 0, 0], ["Ga", "24d", 0.375, 0, 0.25], ["O", "96h", 0.0288, 0.0544, 0.6492]], "relaxed_in": "r²SCAN+rVV10", "starting_structure": "a measured one from the Crystallography Open Database"}, "values": {"longitudinal_sound_speed_of_a_polycrystal_in_km/s": 6.42, "shear_sound_speed_of_a_polycrystal_in_km/s": 3.49, "Debye_mean_of_the_sound_speeds_in_km/s": 3.89, "highest_sound_speed_in_any_direction_in_km/s": 6.45, "lowest_sound_speed_in_any_direction_in_km/s": 3.43, "acoustic_impedance_of_a_polycrystal_in_MRayl": 46.0, "Debye_temperature_from_the_elastic_constants_in_K": 510, "least_lattice_thermal_conductivity_at_300_K_by_Cahill's_model_in_W/(m_K)": 1.2, "lattice_thermal_conductivity_at_300_K_by_Slack's_formula_in_W/(m_K)": 2.9}, "notes_on_the_results": {"notes": ["Sound, from the elastic constants by the DFT code's r²SCAN+rVV10: in a polycrystal 6.42 km/s lengthwise and 3.49 in shear, from a bulk modulus of 179 GPa, a shear modulus of 87.2 GPa and a density of 7.16 g/cm³. Its acoustic impedance is 46.0 MRayl.", "The three waves' speeds in km/s are 6.38, 3.53 and 3.53 along a. Over all directions they range from 3.43 to 6.45.", "Debye temperature: 510 K, from a mean speed of 3.89 km/s, which is over the single crystal's directions and weights the slowest waves most.", "Cahill's model gives 1.20 W/(m K) at 300 K for the conductivity that its lattice would have as a glass, which is roughly the least that it could have.", "Slack's formula gives 2.9 W/(m K) at 300 K, for 80 atoms in the primitive cell and a Grüneisen parameter of 1.71, which is only guessed from Poisson's ratio, 0.29. No scattering of phonons was calculated."]}, "run_times": {"this_calculation": ["r²SCAN+rVV10 relaxation in a fixed cell for the elastic constants, 5 runs (80 atoms, 3×3×3 k-mesh, spin-polarised): from 9.9 min (4 steps) to 52 min (5 steps) on 16 vCPUs (AMD EPYC), summing to 2.4 h."]}}